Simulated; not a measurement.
{"series": "The ions of CrCpX, in the gas", "what_changes": "the ligand X", "about": "These values are gathered from the members' own records, and the series may have further members that aren't given here. A pair of members is compared in the methods that have both. The methods disagree on it if two put it in opposite orders, each by more than any stated margin, and it's otherwise too close to tell if one is within that margin. Signs are counted likewise. A percentage is null where the mean size is within the margin. Agreement between methods doesn't show that they're right.", "quantities": [{"quantity": "the vertical ionisation energy, in eV", "methods_and_checks": ["Single points in PySCF, in a triple-zeta basis with diffuse functions (quadruple zeta for CCSD(T)), on ωB97X-D3(BJ) structures, with a shared spin–orbit shift and, unless the value is vertical, zero-point energy. A member may never have been made. The check that follows covers only the members that are marked as within it. On 24 measured vertical ionisation energies of transition metals' compounds (d⁰ and d¹⁰ halides and oxides, metallocenes and two carbonyls), ωB97M-V is off by a mean of 0.22 eV (2.3%), which passes the limit of 5% that was set beforehand, as do its trends."], "members": [{"member": "CrCp2 (X = Cp)", "note": "It's within the check.", "ωB97M-V": 5.48, "PBE0-D3(BJ)": 5.36, "r²SCAN-D4": 5.48, "B2GP-PLYP-D3(BJ)": 5.41}, {"member": "CrCpF (X = F)", "note": "In the reference determinant of B2GP-PLYP-D3(BJ), CrCpF⁺ at the neutral's structure is a mixture of spins (⟨S²⟩ is 4.11, against 3.75 for a pure quartet), which makes B2GP-PLYP-D3(BJ) less sure.", "ωB97M-V": 7.36, "PBE0-D3(BJ)": 7.23, "r²SCAN-D4": 6.96, "B2GP-PLYP-D3(BJ)": 7.3, "CCSD(T)": 7.25}, {"member": "CrCp(NH2) (X = NH2, amido)", "note": "In the reference determinant of B2GP-PLYP-D3(BJ), CrCp(NH2)⁺ at the neutral's structure is a mixture of spins (⟨S²⟩ is 4.15, against 3.75 for a pure quartet), which makes B2GP-PLYP-D3(BJ) less sure.", "ωB97M-V": 6.97, "PBE0-D3(BJ)": 6.83, "r²SCAN-D4": 6.62, "B2GP-PLYP-D3(BJ)": 6.86, "CCSD(T)": 6.88}, {"member": "CrCp(OH) (X = OH, hydroxo)", "ωB97M-V": 7.05, "PBE0-D3(BJ)": 6.91, "r²SCAN-D4": 6.65, "B2GP-PLYP-D3(BJ)": 6.84, "CCSD(T)": 6.93}], "agreement": {"margin": 0.05, "all methods": {"on_each_member's_sign": {"agree": 4, "disagree": 0}, "on_each_pair's_order": {"agree": 5, "disagree": 0, "too_close_to_tell": 1}}, "PBE0-D3(BJ) against ωB97M-V": {"on_each_member's_sign": {"agree": 4, "disagree": 0}, "on_each_pair's_order": {"agree": 6, "disagree": 0}, "mean_difference": -0.132, "mean_absolute_difference_as_percent_of_the_mean_size": 2.0, "mean_absolute_difference_in_changes_between_members_as_percent_of_their_mean_size": 1.2}, "r²SCAN-D4 against ωB97M-V": {"on_each_member's_sign": {"agree": 4, "disagree": 0}, "on_each_pair's_order": {"agree": 5, "disagree": 0, "too_close_to_tell": 1}, "mean_difference": -0.287, "mean_absolute_difference_as_percent_of_the_mean_size": 4.3, "mean_absolute_difference_in_changes_between_members_as_percent_of_their_mean_size": 21.9}, "B2GP-PLYP-D3(BJ) against ωB97M-V": {"on_each_member's_sign": {"agree": 4, "disagree": 0}, "on_each_pair's_order": {"agree": 5, "disagree": 0, "too_close_to_tell": 1}, "mean_difference": -0.113, "mean_absolute_difference_as_percent_of_the_mean_size": 1.7, "mean_absolute_difference_in_changes_between_members_as_percent_of_their_mean_size": 8.6}, "CCSD(T) against ωB97M-V": {"on_each_member's_sign": {"agree": 3, "disagree": 0}, "on_each_pair's_order": {"agree": 2, "disagree": 0, "too_close_to_tell": 1}, "mean_difference": -0.107, "mean_absolute_difference_as_percent_of_the_mean_size": 1.5, "mean_absolute_difference_in_changes_between_members_as_percent_of_their_mean_size": 7.7}}}, {"quantity": "the adiabatic ionisation energy, in eV", "methods_and_checks": ["Single points in PySCF, in a triple-zeta basis with diffuse functions (quadruple zeta for CCSD(T)), on ωB97X-D3(BJ) structures, with a shared spin–orbit shift and, unless the value is vertical, zero-point energy. A member may never have been made. Each ion has the lowest form that any start reached. Other isomers weren't searched for, and may lie lower. The check that follows covers only the members that are marked as within it. On 23 measured adiabatic ionisation energies of transition metals' compounds (small oxides, carbonyls, Cp compounds and three monofluorides), ωB97M-V is off by a mean of 0.22 eV (2.9%), which passes the limit of 5% that was set beforehand, as do its trends."], "members": [{"member": "CrCp2 (X = Cp)", "note": "It's within the check.", "ωB97M-V": 5.43, "PBE0-D3(BJ)": 5.31, "r²SCAN-D4": 5.43, "B2GP-PLYP-D3(BJ)": 5.36}, {"member": "CrCpF (X = F)", "ωB97M-V": 7.11, "PBE0-D3(BJ)": 6.98, "r²SCAN-D4": 6.75, "B2GP-PLYP-D3(BJ)": 6.97, "CCSD(T)": 6.97}, {"member": "CrCp(NH2) (X = NH2, amido)", "ωB97M-V": 6.62, "PBE0-D3(BJ)": 6.52, "r²SCAN-D4": 6.37, "B2GP-PLYP-D3(BJ)": 6.47, "CCSD(T)": 6.53}, {"member": "CrCp(OH) (X = OH, hydroxo)", "ωB97M-V": 6.55, "PBE0-D3(BJ)": 6.44, "r²SCAN-D4": 6.23, "B2GP-PLYP-D3(BJ)": 6.39, "CCSD(T)": 6.41}], "agreement": {"margin": 0.05, "all methods": {"on_each_member's_sign": {"agree": 4, "disagree": 0}, "on_each_pair's_order": {"agree": 6, "disagree": 0}}, "PBE0-D3(BJ) against ωB97M-V": {"on_each_member's_sign": {"agree": 4, "disagree": 0}, "on_each_pair's_order": {"agree": 6, "disagree": 0}, "mean_difference": -0.115, "mean_absolute_difference_as_percent_of_the_mean_size": 1.8, "mean_absolute_difference_in_changes_between_members_as_percent_of_their_mean_size": 2.0}, "r²SCAN-D4 against ωB97M-V": {"on_each_member's_sign": {"agree": 4, "disagree": 0}, "on_each_pair's_order": {"agree": 6, "disagree": 0}, "mean_difference": -0.232, "mean_absolute_difference_as_percent_of_the_mean_size": 3.6, "mean_absolute_difference_in_changes_between_members_as_percent_of_their_mean_size": 22.5}, "B2GP-PLYP-D3(BJ) against ωB97M-V": {"on_each_member's_sign": {"agree": 4, "disagree": 0}, "on_each_pair's_order": {"agree": 6, "disagree": 0}, "mean_difference": -0.13, "mean_absolute_difference_as_percent_of_the_mean_size": 2.0, "mean_absolute_difference_in_changes_between_members_as_percent_of_their_mean_size": 5.5}, "CCSD(T) against ωB97M-V": {"on_each_member's_sign": {"agree": 3, "disagree": 0}, "on_each_pair's_order": {"agree": 3, "disagree": 0}, "mean_difference": -0.123, "mean_absolute_difference_as_percent_of_the_mean_size": 1.8, "mean_absolute_difference_in_changes_between_members_as_percent_of_their_mean_size": 8.9}}}, {"quantity": "the adiabatic electron affinity, in eV", "methods_and_checks": ["Single points in PySCF, in a triple-zeta basis with diffuse functions (quadruple zeta for CCSD(T)), on ωB97X-D3(BJ) structures, with a shared spin–orbit shift and, unless the value is vertical, zero-point energy. A member may never have been made. Each ion has the lowest form that any start reached. Other isomers weren't searched for, and may lie lower. The check that follows covers only the members that are marked as within it. On 36 measured adiabatic electron affinities of transition metals' compounds (mostly oxides and carbonyls, with only two halides), ωB97M-V is off by a mean of 0.20 eV (9.8%), which passes the limit of 12% that was set beforehand, as do its trends."], "members": [{"member": "CrCp2 (X = Cp)", "note": "The lowest form found of CrCp2⁻ doesn't hold its electron in ωB97M-V."}, {"member": "CrCpF (X = F)", "ωB97M-V": 0.81, "PBE0-D3(BJ)": 0.9, "r²SCAN-D4": 0.98, "B2GP-PLYP-D3(BJ)": 0.9, "CCSD(T)": 0.85}, {"member": "CrCp(NH2) (X = NH2, amido)", "ωB97M-V": 0.26, "PBE0-D3(BJ)": 0.3, "r²SCAN-D4": 0.32, "B2GP-PLYP-D3(BJ)": 0.32, "CCSD(T)": 0.23}, {"member": "CrCp(OH) (X = OH, hydroxo)", "ωB97M-V": 0.53, "PBE0-D3(BJ)": 0.6, "r²SCAN-D4": 0.66, "B2GP-PLYP-D3(BJ)": 0.58, "CCSD(T)": 0.53}], "agreement": {"margin": 0.05, "all methods": {"on_each_member's_sign": {"agree": 3, "disagree": 0}, "on_each_pair's_order": {"agree": 3, "disagree": 0}}, "PBE0-D3(BJ) against ωB97M-V": {"on_each_member's_sign": {"agree": 3, "disagree": 0}, "on_each_pair's_order": {"agree": 3, "disagree": 0}, "mean_difference": 0.0667, "mean_absolute_difference_as_percent_of_the_mean_size": 12.5, "mean_absolute_difference_in_changes_between_members_as_percent_of_their_mean_size": 9.1}, "r²SCAN-D4 against ωB97M-V": {"on_each_member's_sign": {"agree": 3, "disagree": 0}, "on_each_pair's_order": {"agree": 3, "disagree": 0}, "mean_difference": 0.12, "mean_absolute_difference_as_percent_of_the_mean_size": 22.5, "mean_absolute_difference_in_changes_between_members_as_percent_of_their_mean_size": 20.0}, "B2GP-PLYP-D3(BJ) against ωB97M-V": {"on_each_member's_sign": {"agree": 3, "disagree": 0}, "on_each_pair's_order": {"agree": 3, "disagree": 0}, "mean_difference": 0.0667, "mean_absolute_difference_as_percent_of_the_mean_size": 12.5, "mean_absolute_difference_in_changes_between_members_as_percent_of_their_mean_size": 7.3}, "CCSD(T) against ωB97M-V": {"on_each_member's_sign": {"agree": 3, "disagree": 0}, "on_each_pair's_order": {"agree": 3, "disagree": 0}, "mean_difference": 0.00333, "mean_absolute_difference_as_percent_of_the_mean_size": 4.4, "mean_absolute_difference_in_changes_between_members_as_percent_of_their_mean_size": 12.7}}}, {"quantity": "the peak of the total cross section for ionisation by electrons, in Å²", "methods_and_checks": ["The binary-encounter-Bethe (BEB) model, on PySCF's Hartree–Fock orbitals with its threshold moved to DFT's ionisation energy, or on G₀W₀'s levels from ωB97X-D3(BJ). Both have core potentials beyond Ne. On 1 measured peak cross section of a transition metal's compound, BEB on Hartree–Fock's levels is off by 0.30 Å² (2.0%), but that is too few to judge."], "members": [{"member": "CrCp2 (X = Cp)", "BEB on Hartree–Fock's levels": 25.0, "BEB on G₀W₀'s levels": 29.5}, {"member": "CrCpF (X = F)", "BEB on Hartree–Fock's levels": 14.3, "BEB on G₀W₀'s levels": 16.6}, {"member": "CrCp(NH2) (X = NH2, amido)", "BEB on Hartree–Fock's levels": 16.7, "BEB on G₀W₀'s levels": 19.4}, {"member": "CrCp(OH) (X = OH, hydroxo)", "BEB on Hartree–Fock's levels": 15.6, "BEB on G₀W₀'s levels": 18.1}], "agreement": {"BEB on G₀W₀'s levels against BEB on Hartree–Fock's levels": {"on_each_member's_sign": {"agree": 4, "disagree": 0}, "on_each_pair's_order": {"agree": 6, "disagree": 0}, "mean_difference": 3.0, "mean_absolute_difference_as_percent_of_the_mean_size": 16.8, "mean_absolute_difference_in_changes_between_members_as_percent_of_their_mean_size": 20.5}}}, {"quantity": "the mean static electronic polarisability, in Å³", "methods_and_checks": ["ωB97M-V without its VV10 term, in PySCF, with all electrons in x2c-TZVPPall and diffuse functions. The polarisability is the electronic part alone, from the dipole in small static fields. The check that follows covers only the members that are marked as within it. On 16 measured polarisabilities (of hydrides, halides, three metallocenes and OsO4), ωB97M-V is off by a mean of 0.31 Å³ (3.6%), which passes the limit of 6% that was set beforehand, as do its trends."], "members": [{"member": "CrCp2 (X = Cp)", "ωB97M-V": 18.9}, {"member": "CrCpF (X = F)", "ωB97M-V": 11.6}, {"member": "CrCp(NH2) (X = NH2, amido)", "ωB97M-V": 14.0}, {"member": "CrCp(OH) (X = OH, hydroxo)", "ωB97M-V": 12.8}]}]}